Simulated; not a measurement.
{"material": "amorphous Ta₀.₆Hf₀.₄O₂.₃ on monolayer MoS₂", "family": "amorphous insulators on monolayer channels", "design": {"channel": "MoS2", "host": "Ta", "guest": "Hf", "share": 0.4, "nitrogen": 0}, "what": "one periodic stack of amorphous Ta₀.₆Hf₀.₄O₂.₃ and monolayer MoS₂, with two interfaces", "formula": "Hf13Mo12Ta20H8O80S24", "method": "A stack is periodic, with one perfect trigonal prismatic sheet of 12 formula units between the two faces of a film of the insulator. The film was melted and quenched alone by the learned potential PET-MAD, with every mass set to 25 u, and four hydrogens on each face, which extra anions balance (two H₂O in an oxide). Restraints kept it within 21 Å, the anions apart, and each hydrogen on an anion near its face. That potential, with D3's dispersion, laid the sheet on the film and set the stack's height. Then r²SCAN+rVV10 relaxed its atoms for up to about eight steps at Γ, and r²SCAN at one other k-point lined up the sheet and the film's middle by the potentials at their atoms. The insulator's edges are medians over 6 cells of the glass alone, which PET-MAD quenched and r²SCAN relaxed. They are from PBE0 with 1/ε∞ of exact exchange, in one snapshot of PET-MAD's zero-point and 300 K vibrations. The sheet is cut from the 2H crystal, as r²SCAN+rVV10 relaxes that. Its edges are the free sheet's in HSE06, each moved as spin–orbit coupling moves r²SCAN's. The code is our DFT code, but for the crystal, the spin–orbit shifts and the glass's ε∞, which are VASP's.", "check_against_measurements": {"summary": "This method failed its check, against 20 barriers for holes by photoemission on MoS₂ and WS₂ of one or more layers. A change of insulator was 1.31 eV off (root mean square), where 0.5 was allowed and predicting no change gives 1.28. The values were 1.0 eV off, and the worst, one each of TiO₂ and ZnO, 2.5 eV. Three changes of channel on silica were 0.95 eV off, against 0.57. Six conduction edges by internal photoemission were from 0.4 eV too low to 1.4 eV too high. These figures are from before hydrogen was tethered to the anions in the melt. The channel's gap, which the barrier for electrons subtracts, is unchecked, as are the density, the permittivity and the bonds.", "properties": {}}, "caveats": ["The barriers rest on the dipoles of the film's faces, which the potential and the assumed amount of hydrogen set, and the standard errors leave that out. The potential feels no long-range field, and nothing keeps a film unpolarised. So a stack's barriers are for the film's middle, between faces whose own can differ by 2 eV. An insulator that is grown on a sheet may meet it quite differently, and its screening of the sheet's gap isn't included.", "A stack has a gap if r²SCAN gives it over 0.3 eV at its one k-point. The others are averaged in, and the mean is unsound if they are the majority.", "By our own rule, a cell is partly crystallised if its cations' strongest Bragg peak is over half a perfect crystal's. Glassy ones have 0.15 to 0.4 of it, and some lie between.", "The hybrid's gaps of these glasses can miss those of real films by about 2 eV either way. Silica's is 9.9 eV against a measured 8.9 (Afanas'ev and Stesmans, 2000).", "The quick quench leaves defects in some films, such as molecules of water, or silicon with under four anions."], "this_stack": {"electron_barrier_ev": 1.844, "hole_barrier_ev": 1.704, "r2scan_gap_at_one_k_point_ev": 2.144}, "mean_of_all_stacks": {"electron_barrier_ev": 1.571, "hole_barrier_ev": 1.972, "percent_with_a_gap": 100.0}, "partly_crystallised": false, "strongest_bragg_peak_of_the_cations": 0.31, "closest_pair_across_without_hydrogen": {"atoms": "S–O", "angstrom": 3.02}, "hydrogens_on_no_anion": 0, "oxygens_with_two_or_more_hydrogens": 1, "quench_ps": 13.8, "structure_from_learned_potential": {"lattice_angstrom": [[11.0, 0.0, 0.0], [-5.5, 9.526, 0.0], [0.0, 0.0, 25.144]], "sites_fractional": [["Mo", 0.1618, 0.6755, 0.0625], ["S", 0.8293, 0.3401, 0.9998], ["S", 0.828, 0.3403, 0.1235], ["Mo", 0.3287, 0.0065, 0.0616], ["S", 0.9957, 0.6738, 0.0], ["S", 0.9939, 0.6737, 0.1237], ["Mo", 0.1615, 0.1727, 0.0613], ["S", 0.8292, 0.8404, 0.9995], ["S", 0.8278, 0.8395, 0.1232], ["Mo", 0.3282, 0.507, 0.0613], ["S", 0.9949, 0.1733, 0.9999], ["S", 0.9948, 0.1722, 0.1233], ["Mo", 0.495, 0.8417, 0.061], ["S", 0.1611, 0.5099, 0.0016], ["S", 0.1622, 0.5075, 0.1238], ["Mo", 0.4958, 0.3398, 0.0613], ["S", 0.1618, 0.0061, 0.9997], ["S", 0.1618, 0.0067, 0.1233], ["Mo", 0.6621, 0.6734, 0.061], ["S", 0.3288, 0.34, 0.9997], ["S", 0.3289, 0.3404, 0.123], ["Mo", 0.8282, 0.0062, 0.0614], ["S", 0.4947, 0.6738, 0.9993], ["S", 0.4946, 0.6751, 0.1218], ["Mo", 0.6624, 0.1733, 0.0614], ["S", 0.3275, 0.8403, 0.9998], ["S", 0.3298, 0.8419, 0.1237], ["Mo", 0.829, 0.5066, 0.0614], ["S", 0.4955, 0.1728, 0.9997], ["S", 0.4958, 0.1736, 0.1233], ["Mo", 0.9948, 0.8396, 0.0616], ["S", 0.6625, 0.5064, 0.9993], ["S", 0.6624, 0.5067, 0.1229], ["Mo", 0.9946, 0.3397, 0.062], ["S", 0.6625, 0.0074, 0.9994], ["S", 0.6619, 0.007, 0.1231], ["Ta", 0.5521, 0.5705, 0.4844], ["O", 0.4132, 0.1323, 0.6159], ["O", 0.9187, 0.9603, 0.5239], ["Hf", 0.177, 0.6762, 0.5538], ["Ta", 0.537, 0.5358, 0.2982], ["O", 0.2459, 0.838, 0.5058], ["O", 0.6309, 0.1285, 0.655], ["O", 0.2912, 0.8191, 0.2976], ["O", 0.3013, 0.6772, 0.3884], ["O", 0.3796, 0.0088, 0.7059], ["O", 0.1564, 0.7618, 0.7237], ["Ta", 0.6059, 0.0858, 0.503], ["O", 0.9006, 0.7078, 0.4416], ["Ta", 0.7848, 0.5548, 0.5768], ["O", 0.4427, 0.292, 0.6981], ["O", 0.1203, 0.0298, 0.7378], ["Ta", 0.4349, 0.0103, 0.7745], ["Hf", 0.7066, 0.0046, 0.6963], ["Ta", 0.1635, 0.3404, 0.2973], ["O", 0.885, 0.6353, 0.7273], ["O", 0.2805, 0.5603, 0.5528], ["Ta", 0.5171, 0.3646, 0.7759], ["O", 0.1472, 0.1699, 0.3237], ["Ta", 0.914, 0.9216, 0.6009], ["Ta", 0.8614, 0.6645, 0.3638], ["O", 0.3113, 0.8441, 0.813], ["Ta", 0.4317, 0.9547, 0.6338], ["Hf", 0.1849, 0.4904, 0.4419], ["O", 0.3734, 0.5441, 0.6568], ["O", 0.1794, 0.3795, 0.3737], ["O", 0.5727, 0.1751, 0.3435], ["Ta", 0.3467, 0.5052, 0.7289], ["O", 0.9079, 0.7961, 0.8217], ["O", 0.5135, 0.8639, 0.6668], ["O", 0.5872, 0.6131, 0.2282], ["O", 0.6883, 0.2597, 0.4495], ["O", 0.9458, 0.075, 0.4299], ["Ta", 0.192, 0.6679, 0.7752], ["O", 0.1345, 0.508, 0.2916], ["O", 0.1029, 0.5214, 0.626], ["O", 0.5227, 0.6491, 0.348], ["Ta", 0.9839, 0.3201, 0.7512], ["O", 0.5525, 0.9141, 0.345], ["Hf", 0.5612, 0.3063, 0.3959], ["O", 0.7845, 0.144, 0.5276], ["Hf", 0.0186, 0.6284, 0.666], ["Hf", 0.2287, 0.1848, 0.687], ["O", 0.0613, 0.274, 0.5728], ["O", 0.5098, 0.9733, 0.5637], ["O", 0.2935, 0.297, 0.611], ["O", 0.598, 0.3854, 0.5891], ["O", 0.6064, 0.0265, 0.7654], ["Hf", 0.5171, 0.7793, 0.4047], ["O", 0.6789, 0.7797, 0.451], ["O", 0.7859, 0.4663, 0.3872], ["Ta", 0.4341, 0.9864, 0.3362], ["Hf", 0.202, 0.3012, 0.838], ["O", 0.0302, 0.6122, 0.8228], ["O", 0.8533, 0.836, 0.3691], ["O", 0.341, 0.9543, 0.3985], ["O", 0.4186, 0.3795, 0.8503], ["O", 0.4955, 0.3617, 0.3278], ["Hf", 0.9739, 0.1801, 0.505], ["O", 0.6589, 0.34, 0.7393], ["Hf", 0.9687, 0.9826, 0.7856], ["Ta", 0.2069, 0.4315, 0.6091], ["Ta", 0.8703, 0.6213, 0.7987], ["O", 0.4454, 0.1707, 0.8048], ["O", 0.6859, 0.4892, 0.8202], ["O", 0.0489, 0.5075, 0.723], ["O", 0.9935, 0.6521, 0.5809], ["O", 0.0414, 0.5327, 0.3946], ["O", 0.407, 0.6072, 0.4588], ["O", 0.0821, 0.0326, 0.6336], ["O", 0.3615, 0.6782, 0.7477], ["O", 0.7919, 0.9683, 0.6285], ["O", 0.8113, 0.4703, 0.6436], ["O", 0.3535, 0.204, 0.4179], ["O", 0.5244, 0.5382, 0.7502], ["O", 0.0106, 0.1895, 0.7963], ["O", 0.2229, 0.105, 0.5264], ["O", 0.1605, 0.3728, 0.9008], ["O", 0.2452, 0.8037, 0.6221], ["O", 0.8493, 0.7361, 0.6214], ["Hf", 0.6117, 0.2948, 0.6608], ["O", 0.0714, 0.5483, 0.4915], ["O", 0.5944, 0.4955, 0.4283], ["O", 0.8757, 0.2047, 0.6988], ["O", 0.7341, 0.6018, 0.3076], ["O", 0.9507, 0.3132, 0.4521], ["Ta", 0.8871, 0.8779, 0.4434], ["O", 0.018, 0.2502, 0.2458], ["O", 0.0279, 0.7165, 0.3294], ["O", 0.5571, 0.9454, 0.4549], ["Ta", 0.8805, 0.4371, 0.4501], ["O", 0.185, 0.4583, 0.7909], ["O", 0.4331, 0.4035, 0.518], ["O", 0.8103, 0.4759, 0.5138], ["O", 0.1006, 0.9765, 0.4315], ["Hf", 0.163, 0.1841, 0.4047], ["O", 0.3022, 0.3099, 0.7651], ["O", 0.3391, 0.4313, 0.2678], ["O", 0.6928, 0.641, 0.5381], ["O", 0.8461, 0.3256, 0.7926], ["O", 0.1163, 0.0883, 0.855], ["O", 0.8053, 0.9347, 0.7428], ["O", 0.1727, 0.3064, 0.4689], ["O", 0.161, 0.3315, 0.6923], ["O", 0.4671, 0.1505, 0.5059], ["Hf", 0.2748, 0.0043, 0.469], ["Ta", 0.1644, 0.6533, 0.3357], ["Ta", 0.3844, 0.2379, 0.561], ["O", 0.3515, 0.0963, 0.2868], ["H", 0.5165, 0.5999, 0.2026], ["H", 0.2525, 0.067, 0.2864], ["H", 0.401, 0.1973, 0.2974], ["H", 0.9669, 0.1514, 0.238], ["H", 0.7619, 0.3203, 0.7739], ["H", 0.1438, 0.4431, 0.9158], ["H", 0.4776, 0.4217, 0.8807], ["H", 0.1602, 0.0447, 0.8739]]}, "structure_after_r2scan": {"lattice_angstrom": [[11.0, 0.0, 0.0], [-5.5, 9.526, 0.0], [0.0, 0.0, 25.144]], "sites_fractional": [["Mo", 0.068, 0.6029, 0.0614], ["S", 0.7349, 0.2694, 0.9988], ["S", 0.7343, 0.2693, 0.1231], ["Mo", 0.2349, 0.936, 0.0609], ["S", 0.9019, 0.6023, 0.9987], ["S", 0.9008, 0.6031, 0.1231], ["Mo", 0.0682, 0.1026, 0.0608], ["S", 0.7348, 0.7692, 0.9981], ["S", 0.7359, 0.7708, 0.122], ["Mo", 0.2342, 0.4354, 0.0611], ["S", 0.9022, 0.1038, 0.9985], ["S", 0.9009, 0.1019, 0.1227], ["Mo", 0.4014, 0.7695, 0.0609], ["S", 0.0673, 0.4365, 0.9997], ["S", 0.0678, 0.4359, 0.1235], ["Mo", 0.4013, 0.2691, 0.0609], ["S", 0.0687, 0.9363, 0.9985], ["S", 0.0679, 0.9358, 0.1228], ["Mo", 0.5685, 0.603, 0.0606], ["S", 0.2349, 0.2693, 0.9989], ["S", 0.2346, 0.2687, 0.1232], ["Mo", 0.7348, 0.9361, 0.0601], ["S", 0.4008, 0.6023, 0.9989], ["S", 0.4015, 0.6025, 0.1228], ["Mo", 0.5681, 0.1027, 0.0608], ["S", 0.2343, 0.7689, 0.9989], ["S", 0.2352, 0.7699, 0.1233], ["Mo", 0.7349, 0.436, 0.0608], ["S", 0.4012, 0.1026, 0.9986], ["S", 0.4016, 0.1027, 0.123], ["Mo", 0.9015, 0.7694, 0.0604], ["S", 0.5681, 0.4358, 0.9986], ["S", 0.5681, 0.436, 0.1227], ["Mo", 0.9011, 0.2695, 0.0612], ["S", 0.5673, 0.9358, 0.9985], ["S", 0.5688, 0.9361, 0.1228], ["Ta", 0.5753, 0.5908, 0.4854], ["O", 0.4436, 0.1543, 0.6167], ["O", 0.9454, 0.9792, 0.5245], ["Hf", 0.2054, 0.6957, 0.5542], ["Ta", 0.564, 0.5565, 0.2982], ["O", 0.2729, 0.8597, 0.5069], ["O", 0.6618, 0.152, 0.6563], ["O", 0.3165, 0.8355, 0.2959], ["O", 0.3255, 0.6908, 0.3864], ["O", 0.4085, 0.0302, 0.7062], ["O", 0.1847, 0.7838, 0.7222], ["Ta", 0.6341, 0.1078, 0.5024], ["O", 0.9273, 0.7263, 0.441], ["Ta", 0.8123, 0.5758, 0.5769], ["O", 0.4711, 0.3151, 0.699], ["O", 0.1517, 0.0542, 0.7409], ["Ta", 0.4663, 0.0351, 0.7747], ["Hf", 0.7395, 0.0289, 0.6974], ["Ta", 0.1879, 0.3552, 0.2957], ["O", 0.9125, 0.6558, 0.7288], ["O", 0.3106, 0.581, 0.5541], ["Ta", 0.5476, 0.3873, 0.7767], ["O", 0.1717, 0.1846, 0.3235], ["Ta", 0.9437, 0.9427, 0.6016], ["Ta", 0.8879, 0.6849, 0.3624], ["O", 0.3415, 0.8669, 0.8114], ["Ta", 0.4639, 0.977, 0.6343], ["Hf", 0.2091, 0.5075, 0.44], ["O", 0.4026, 0.5639, 0.6566], ["O", 0.2041, 0.3947, 0.3723], ["O", 0.5948, 0.1895, 0.3463], ["Ta", 0.3782, 0.5284, 0.729], ["O", 0.9385, 0.8194, 0.8233], ["O", 0.5471, 0.887, 0.6672], ["O", 0.602, 0.6386, 0.2285], ["O", 0.719, 0.2825, 0.4496], ["O", 0.9706, 0.0926, 0.4301], ["Ta", 0.2213, 0.6911, 0.7741], ["O", 0.1598, 0.5237, 0.2902], ["O", 0.1297, 0.5394, 0.6261], ["O", 0.5504, 0.6659, 0.3496], ["Ta", 0.0156, 0.3425, 0.7518], ["O", 0.5727, 0.9292, 0.3451], ["Hf", 0.5873, 0.326, 0.3965], ["O", 0.8132, 0.1663, 0.5268], ["Hf", 0.0441, 0.6462, 0.6666], ["Hf", 0.2572, 0.2052, 0.6884], ["O", 0.0897, 0.2924, 0.5725], ["O", 0.5413, 0.9991, 0.564], ["O", 0.321, 0.3161, 0.6121], ["O", 0.6265, 0.4061, 0.5889], ["O", 0.638, 0.052, 0.7657], ["Hf", 0.5407, 0.798, 0.4049], ["O", 0.703, 0.798, 0.4512], ["O", 0.8104, 0.4876, 0.3867], ["Ta", 0.4547, 0.0028, 0.3361], ["Hf", 0.236, 0.3283, 0.8392], ["O", 0.0616, 0.6352, 0.8227], ["O", 0.8798, 0.856, 0.3697], ["O", 0.358, 0.9639, 0.3978], ["O", 0.4509, 0.403, 0.8515], ["O", 0.5278, 0.3835, 0.3278], ["Hf", 0.0013, 0.1996, 0.5048], ["O", 0.6873, 0.3598, 0.74], ["Hf", 0.0004, 0.008, 0.7886], ["Ta", 0.2347, 0.4503, 0.6095], ["Ta", 0.9007, 0.6445, 0.8002], ["O", 0.4726, 0.1935, 0.8054], ["O", 0.7161, 0.5105, 0.8212], ["O", 0.0786, 0.5294, 0.7232], ["O", 0.0223, 0.6721, 0.5818], ["O", 0.0655, 0.5513, 0.3929], ["O", 0.4296, 0.6261, 0.4589], ["O", 0.1109, 0.0526, 0.6355], ["O", 0.3912, 0.701, 0.7468], ["O", 0.8222, 0.9896, 0.6293], ["O", 0.8385, 0.4913, 0.6443], ["O", 0.3778, 0.2205, 0.4168], ["O", 0.5558, 0.5619, 0.751], ["O", 0.0433, 0.2152, 0.7983], ["O", 0.2498, 0.1233, 0.5274], ["O", 0.2036, 0.4224, 0.8976], ["O", 0.2805, 0.825, 0.6212], ["O", 0.8766, 0.7562, 0.6215], ["Hf", 0.6403, 0.3168, 0.6614], ["O", 0.1028, 0.5723, 0.4902], ["O", 0.6163, 0.5126, 0.4302], ["O", 0.9079, 0.2289, 0.6988], ["O", 0.7619, 0.6246, 0.3055], ["O", 0.9802, 0.3364, 0.4522], ["Ta", 0.9121, 0.895, 0.4442], ["O", 0.0499, 0.2598, 0.2423], ["O", 0.0533, 0.7349, 0.3278], ["O", 0.5813, 0.9658, 0.4546], ["Ta", 0.9092, 0.4603, 0.4497], ["O", 0.2167, 0.4817, 0.7896], ["O", 0.4578, 0.4239, 0.5198], ["O", 0.8404, 0.4987, 0.5138], ["O", 0.1255, 0.9947, 0.4329], ["Hf", 0.1867, 0.2009, 0.4039], ["O", 0.3325, 0.3348, 0.7664], ["O", 0.3644, 0.4427, 0.268], ["O", 0.7206, 0.661, 0.5379], ["O", 0.8783, 0.3488, 0.7935], ["O", 0.1455, 0.116, 0.8588], ["O", 0.8395, 0.9619, 0.7445], ["O", 0.1985, 0.3248, 0.468], ["O", 0.1904, 0.3522, 0.6931], ["O", 0.4955, 0.1736, 0.5048], ["Hf", 0.3011, 0.0242, 0.4692], ["Ta", 0.1897, 0.6704, 0.3337], ["Ta", 0.4116, 0.2578, 0.5616], ["O", 0.374, 0.1178, 0.2888], ["H", 0.5259, 0.6135, 0.2039], ["H", 0.2768, 0.0972, 0.2909], ["H", 0.4303, 0.2192, 0.2984], ["H", 0.9814, 0.1617, 0.2404], ["H", 0.7931, 0.341, 0.775], ["H", 0.1866, 0.499, 0.9028], ["H", 0.5141, 0.4467, 0.881], ["H", 0.1868, 0.0722, 0.8793]]}, "definitions": "The barrier for holes is the channel's valence edge less the insulator's, and that for electrons is the insulator's conduction edge less the channel's. By our own rule, the glass's valence edge passes over one filled level for every 20 anions, which in oxides usually puts it 0.2 to 0.7 eV under the highest, and with nitrogen can put it further. Its conduction edge passes over up to as many empty levels that are spread over fewer than ten atoms.", "run_times": ["r²SCAN and HSE06 on the channel in our DFT code, 2 runs (3 to 12 atoms): 8 to 30 s each on 16 vCPUs (AMD EPYC, Intel Xeon).", "melt, quench and vibrations of the glass with PET-MAD, 6 runs (99 atoms): 2,014 to 2,420 s each on 4 vCPUs (AMD EPYC).", "r²SCAN relaxation of the glass in our DFT code, 6 runs (99 atoms): 110 to 450 s each on 16 vCPUs (AMD EPYC, Intel Xeon).", "levels of the glass in our DFT code, once with HSE06 and twice with dielectric-dependent PBE0, 6 runs (99 atoms): 310 to 580 s each on 16 vCPUs (AMD EPYC, Intel Xeon).", "melt and quench of the film with PET-MAD, 16 runs (121 atoms): 1,759 to 2,041 s each on 4 vCPUs (AMD EPYC).", "relaxation of the sheet on the film with PET-MAD and D3, 16 runs (157 atoms): 407 to 778 s each on 4 vCPUs (AMD EPYC, Intel Xeon).", "r²SCAN+rVV10 relaxation of the stack in our DFT code, 16 runs (157 atoms): 81 to 252 s each on 16 vCPUs (AMD EPYC, Intel Xeon)."]}